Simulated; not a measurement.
{"formula": "Ba2SrAl2P4", "space_group": "C2/m", "property": "a calculation that gave no result", "of": {"calculation": "a search for hops in a learned potential", "settings": {"ion": "P", "by": "interstitial"}}, "method": {"name": "a search for hops in a learned potential, for the crystal as relaxed in r²SCAN+rVV10", "program": "UPET 0.3.1, and the DFT code"}, "caution": "The crystal's structure or ground state is in some doubt; see the notes after the results.", "structure": {"cell": {"a": 15.961, "b": 4.06, "c": 7.732, "beta": 111.05}, "sites": [["Ba", "4i", 0.1235, 0, 0.5438], ["Sr", "2a", 0, 0, 0], ["Al", "4i", 0.3275, 0, 0.0269], ["P", "4i", 0.2125, 0, 0.1707], ["P", "4i", 0.4684, 0, 0.2558]], "relaxed_in": "r²SCAN+rVV10", "starting_structure": "a calculated one from the Alexandria database"}, "ground_state": {"method": "r²SCAN+rVV10", "program": "dft", "energy_above_hull_meV_per_atom": 30, "magnetic_order": "none"}, "notes_on_the_results": {"notes": ["No barrier is given for interstitial P, since the learned potential PET-MAD lets the extra P bond to another, as a neutral atom would and an ion wouldn't, so it may have missed the ion's own hops. So DFT had no sound path to calculate. The search ran in the learned potential PET-MAD, in a supercell of 54 atoms that repeats every 10.8 Å, with the crystal's lattice held. The interstitial and its saddles were then relaxed again in a cell of 324 atoms (21.6 Å), whose energies are given. The potential has no notion of charge. The interstitial can rest in several forms. Form A is at (0.59, 0.00, 0.26), with 1 Al at 2.80 Å, 2 Sr at 2.90 Å, 2 Ba at 3.03 Å and 1 P at 2.14 Å. Form B, which is 0.10 eV lower, is at (0.68, 0.16, 0.25), with 1 Al at 2.30 Å, 1 Sr at 3.03 Å, 2 Ba at 3.09 to 3.13 Å and 1 P at 2.15 Å. Form C, which is 0.18 eV higher, is at (0.46, 0.17, 0.49), with 3 Ba at 2.84 to 3.04 Å and 2 P at 2.16 Å (1 atom of Ba has moved 1.1 Å). Form D, which is 0.24 eV higher, is at (0.22, 0.00, 0.36), with 3 Ba at 2.79 to 3.12 Å and 1 P at 2.09 Å. Energies are counted from the interstitial's lowest form. The interstitial's lowest hops are one from form B to form B, in which 2 atoms move together, by 1.66 and 1.66 Å, with its saddle at 0.24 eV; one from form C to form C, of 1.28 Å in the ac plane, at 0.38 eV; one from form C to form C, of 1.42 Å along b, at 0.48 eV; one from form B to form D, of 1.65 Å, at 0.48 eV; one from form B to form B, of 1.30 Å along b, at 0.65 eV. Of 40 candidate hops, 27 were followed to a saddle, and 15 of those proved to be several hops in a row. As the potential relaxes them, without DFT, the hops that it followed to a saddle cross the crystal along b at 0.65 eV. That figure doesn't count as a value. Every barrier, place, length and energy here, but the perfect crystal's, comes from structures that the learned potential relaxed and DFT didn't. In the supercell the potential has 0.60 eV for the saddle that limits its own easiest path, and on the same structures, with no atom moved, a second potential, PET-OMat, has 0.59 eV.", "The remaining notes are on the crystal's structure and ground state.", "At its size, the gap in r²SCAN+rVV10 is typically 20 to 40% too narrow, by our tests, and can be under half the real one."]}, "run_times": {"this_calculation": ["The learned potential PET-MAD, relaxations and nudged elastic bands for an interstitial's hops, then single points of the smaller cell in PET-OMat (55 atoms, at least 27 paths, minima and saddles relaxed again with 325 atoms): 55 min on 16 vCPUs (Intel Xeon)."]}}